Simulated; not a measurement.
{"film": "amorphous In–Ga–Zn oxide (In:Ga:Zn = 1:3:2)", "defect": "an oxygen vacancy", "method": "Plane-wave PAW DFT in VASP 6.6.1, with the potentials In_d, Ga_d_GW, Zn, O and H, at 450 eV, in a periodic amorphous cell of about 72 metal atoms, made self-consistent at the one k-point (¼, ¼, ¼). Each run begins with a rough one in PBEsol, which in a charged cell gives a BRMIX warning, as it starts from neutral atoms. Every run is a single point at a structure that r²SCAN relaxed in our DFT code, in a cell that a learned potential had quenched. A defect's structure is a minimum from a search about one site. It needn't be the lowest there, nor its charge the stable one. The cell has one defect for about 100 O, and a uniform background cancels any charge. Its O are matched to the perfect film's by the least movement, which also names any vacant site, and a distance from the defect is from the nearest of that site and its H. The O K edge is the absorption of X-rays by one O's 1s electron, in the dipole approximation, as the mean of three polarisations. The cell is made self-consistent, without spin, with a whole 1s electron or half of one taken from that O and from the cell, in the meta-GGA r²SCAN or LAK. With that density held, the empty levels are found at four special k-points. A line's energy is its level, plus the cost in total energy of the whole hole in the same functional, plus one constant for each method, which puts crystalline ZnO's highest peak at 537.6 eV, the median of seven published spectra, which span 1.1 eV. Lines are Gaussians, 1 eV wide at half height, and there are no vibrations or excitations of a second electron. Everything is for 528 to 548 eV. The edge is where the cross-section first reaches 0.25 Mb, the mean energy is weighted by it, and a peak is a maximum that stands out by 3% of the highest. An initial-state shift is the depth of r²SCAN's 1s level with no hole, less the mean in the perfect cell. For that, the levels of the half of the atoms that lie furthest from the defect are aligned with the perfect cell's. The O is the hydroxyl's, or at a vacancy the one within 4 Å whose level the vacancy changes most, up or down. It's compared with the O at the same site of the perfect film. A film's spectrum would be the mean over all its O. The initial-state shifts aren't corrected for the charged defect's periodic images or background. In, Ga and Zn count as bonded to O within 2.65, 2.35 and 2.5 Å, and to H within 2.45, 2.2 and 2.25, and H to O within 1.3.", "film's_making": "The film is modelled by 8 cubic, periodic and stoichiometric cells of 168 atoms, with no surface and no hydrogen of their own. A learned potential cooled each from a melt, at 10 K/ps from 1,900 to 700 K, at no pressure. r²SCAN relaxed the cells to zero pressure, though a cube keeps a shear stress of about 1 GPa, and aged them: it put a vacancy (neutral, and +2) or a proton at each O, or a hydride beside each metal atom, relaxed, undid that and relaxed again, and kept any form that was over 0.04 eV lower with no O–O or metal–metal bond. A wider search can still find lower ones. A sputtered or ALD film isn't made so, and its structure may differ.", "known_errors": "At three sites in r²SCAN with a whole hole, a 3×3×3 mesh in place of the four k-points changed the cross-section by 1% on average, and moved the edge and peaks by at most 0.1 eV, though a faint peak can come or go. No larger cell was tried, and no second code has repeated a spectrum.", "lab_check": "Six measured peaks of crystalline β-Ga₂O₃, In₂O₃ and Mg(OH)₂ were compared with our nearest ones. On the scale that we had fixed beforehand, from the highest peaks of ZnO and MgO, r²SCAN's with a whole hole were 1.0 eV off on average, or 30% of the peaks' spacing, which misses our bar of 15%. That matched different peaks of MgO, so after seeing the spectra we set the scale here on ZnO alone. On it the miss is 0.5 eV (15%) with a whole hole in either functional, which is no fresh test. Half a hole does as well on the oxides, but gives no separate first peak in the hydroxide. The heights weren't checked, and we found no measured spectrum of a film like these or of a defect.", "series": "O K edges: oxygen vacancies in amorphous In–Ga–Zn oxide (In:Ga:Zn = 1:3:2)", "cell": {"name": "cell 6, site 134", "atoms_with_no_defect": "In12 Ga36 Zn24 O96", "side_Å": 12.77, "film's_density_g/cm³": 5.48}, "charge": "+2", "metals_about_the_vacant_site_in_the_perfect_film": "Ga2Zn", "atoms_within_4_Å_of_the_defect_or_described_below,_by_their_numbers_in_this_cell,_xyz_in_Å": "the vacant site: 0.00 0.00 0.00; Ga 15: -0.28 0.34 -1.88; O 97: 1.00 1.49 -0.92; Zn 53: -2.00 0.37 0.62; O 107: -1.93 0.95 -1.30; Ga 38: 0.55 2.52 0.58; O 151: -0.93 -1.34 -2.25; O 159: 1.03 1.66 2.09; O 164: -1.31 2.45 0.76; O 138: 2.59 -1.24 0.92; O 155: -2.68 -1.37 0.00; O 75: -0.15 -2.98 0.55; Ga 16: 1.35 -2.50 1.42; O 129: -2.01 0.45 2.53; Zn 67: -1.55 -2.78 -0.87; O 93: 0.79 -1.41 2.94; O 146: 0.54 1.03 -3.35; In 1: -0.12 0.53 3.52; Ga 22: 1.84 2.05 -2.53; O 99: 2.84 -1.09 -2.20; Zn 55: -3.17 -0.49 -2.12", "O": "atom 75", "is": "the most changed O within 4 Å", "neighbours_(and_how_many_O_each_metal_has)": "Ga at 1.80 Å (5 O), Zn at 2.00 Å (5 O), In at 2.12 Å (5 O)", "from_the_defect_Å": 3.04, "in_the_perfect_film": "Ga at 1.88 Å (4 O), Ga at 2.00 Å (4 O), Zn at 2.12 Å (5 O), In at 2.29 Å (5 O)", "moved_from_there_Å": 0.48, "initial-state_shift_in_r²SCAN_eV": -0.07, "of_which_the_change_from_the_perfect_film_eV": -0.8, "absorption_in_the_perfect_film": {"cross-section_in_Mb_at_every_0.5_eV_from_528_eV": {"r²SCAN, whole hole": "0.00 0.00 0.00 0.00 0.00 0.00 0.00 0.02 0.08 0.22 0.49 0.81 1.03 1.03 1.05 1.11 1.10 1.11 0.94 0.77 0.71 0.78 0.87 0.80 0.67 0.51 0.37 0.31 0.29 0.27 0.25 0.25 0.23 0.24 0.26 0.28 0.31 0.34 0.36 0.36 0.36", "r²SCAN, half a hole": "0.00 0.00 0.00 0.00 0.00 0.00 0.01 0.04 0.13 0.29 0.47 0.65 0.81 0.89 0.96 1.02 1.17 1.33 1.27 1.07 0.96 1.02 1.11 1.12 0.97 0.71 0.54 0.45 0.39 0.35 0.32 0.30 0.30 0.31 0.31 0.33 0.36 0.39 0.40 0.40 0.41", "LAK, whole hole": "0.00 0.00 0.00 0.00 0.00 0.00 0.00 0.03 0.10 0.25 0.52 0.83 1.02 1.00 1.03 1.11 1.08 1.05 0.88 0.72 0.67 0.74 0.83 0.76 0.64 0.49 0.35 0.30 0.28 0.27 0.25 0.24 0.24 0.24 0.26 0.28 0.31 0.33 0.35 0.36 0.36"}, "peaks_in_eV_(and_Mb)": {"r²SCAN, whole hole": "536.3 (1.12), 539.0 (0.87)", "r²SCAN, half a hole": "536.6 (1.34), 539.3 (1.13)", "LAK, whole hole": "534.1 (1.03), 535.5 (1.11), 539.0 (0.83)"}, "edge_eV": {"r²SCAN, whole hole": 532.56, "r²SCAN, half a hole": 532.4, "LAK, whole hole": 532.49}, "mean_energy_eV": {"r²SCAN, whole hole": 538.34, "r²SCAN, half a hole": 538.7, "LAK, whole hole": 538.32}}, "absorption_with_the_defect": {"cross-section_in_Mb_at_every_0.5_eV_from_528_eV": {"r²SCAN, whole hole": "0.00 0.00 0.00 0.00 0.00 0.03 0.12 0.25 0.41 0.58 0.75 0.84 0.88 0.88 0.89 0.88 0.72 0.55 0.52 0.55 0.59 0.69 0.78 0.79 0.70 0.56 0.45 0.43 0.41 0.34 0.28 0.27 0.28 0.29 0.32 0.34 0.33 0.34 0.36 0.41 0.47", "r²SCAN, half a hole": "0.00 0.00 0.00 0.00 0.01 0.04 0.12 0.26 0.43 0.57 0.64 0.72 0.86 0.91 0.96 1.06 0.96 0.72 0.62 0.60 0.69 0.82 0.92 1.01 0.92 0.69 0.62 0.60 0.51 0.39 0.37 0.36 0.35 0.36 0.37 0.36 0.35 0.36 0.40 0.46 0.51", "LAK, whole hole": "0.00 0.00 0.00 0.00 0.01 0.04 0.13 0.26 0.43 0.61 0.77 0.84 0.88 0.87 0.89 0.85 0.68 0.54 0.51 0.52 0.55 0.64 0.72 0.73 0.66 0.55 0.45 0.42 0.39 0.33 0.27 0.26 0.27 0.28 0.32 0.33 0.33 0.34 0.36 0.41 0.46"}, "peaks_in_eV_(and_Mb)": {"r²SCAN, whole hole": "535.2 (0.89), 539.3 (0.79)", "r²SCAN, half a hole": "535.5 (1.06), 539.6 (1.02)", "LAK, whole hole": "535.1 (0.89), 539.3 (0.74)"}, "edge_eV": {"r²SCAN, whole hole": 531.51, "r²SCAN, half a hole": 531.46, "LAK, whole hole": 531.45}, "mean_energy_eV": {"r²SCAN, whole hole": 538.39, "r²SCAN, half a hole": 538.64, "LAK, whole hole": 538.34}}, "change_from_the_perfect_film_eV": {"edge": {"r²SCAN, whole hole": -1.05, "r²SCAN, half a hole": -0.94, "LAK, whole hole": -1.03}, "mean energy": {"r²SCAN, whole hole": 0.05, "r²SCAN, half a hole": -0.06, "LAK, whole hole": 0.03}}, "run_times": ["r²SCAN ground state, with core levels and field gradients, in VASP, 2 runs (167 to 168 atoms): 617 to 1,169 s each on 16 vCPUs (AMD EPYC, Intel Xeon).", "r²SCAN single point with a core hole, and its absorption at that density, in VASP, 2 runs (167 to 168 atoms): 1,404 to 3,232 s each on 16 vCPUs (AMD EPYC, Intel Xeon).", "r²SCAN single point with half a core hole, and its absorption at that density, in VASP, 2 runs (167 to 168 atoms): 1,422 to 2,984 s each on 16 vCPUs (AMD EPYC).", "LAK single point with a core hole, and its absorption at that density, in VASP, 2 runs (167 to 168 atoms): 1,792 to 1,888 s each on 16 vCPUs (AMD EPYC, Intel Xeon).", "LAK ground state, with core levels and field gradients, in VASP, 2 runs (167 to 168 atoms): 533 to 613 s each on 16 vCPUs (AMD EPYC, Intel Xeon)."]}